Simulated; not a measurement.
{"what": "Modifying a surface, as before an etch: added N, on bare 4H-SiC(11-20)", "coverage": "16 N atoms in the cell, which is 14.9 per nm², or 8 for each (1×1) cell of the unreconstructed face", "series": "The coverage changes, through 2, 4, 8 and 16 in the cell.", "method": "Plane-wave PAW DFT in our DFT code, with a smooth cutoff centred on 570 eV, a Γ-centred 3×3 mesh, a dipole correction, and Gaussian smearing of 0.02 eV, extrapolated to zero. Slabs and gases were relaxed in r²SCAN+rVV10. RPBE, rev-vdW-DF2 and HSE06 are single points on the r²SCAN+rVV10 structures and lattice, and of those only rev-vdW-DF2 has dispersion. The cell keeps the untreated lattice, so a modified layer can be strained. Energies have no zero-point, thermal or spin–orbit terms, and none is a barrier. Each slab's energy had a search for lower electronic states, spin-polarised ones included (a lighter one in HSE06). Each gas is the lowest of a few shapes, in each functional's own lowest spin, which needn't be the measured ground state.", "starting_surface": "C₅₆Si₅₆, over 107.2 Å². The slab was cut from the bulk crystal, with 7 atomic layers and a bare, relaxed back. The lowest 3 are held. The best arrangements from annealing with the learned potential PET-MAD-S were at most 0.01 eV lower in DFT.", "search": "Basin hopping with short anneals, on the learned potentials PET-MAD-XS and PET-MAD-S (1.6), which have no spin, tried 16,313 structures, with the added atoms on the surface, in its bonds and beneath it. From the lowest, 200 more were tried on another learned potential. The lowest structures at a neighbouring coverage (after a further search) and with other added elements were also tried here, first on a learned potential. The surface's own atoms could move, but none was added or lost. A structure didn't count if a molecule had come off, if two like added atoms had bonded, if one lay among the held atoms, or if it stood over 6 Å above the starting top. DFT calculated 13 of them and relaxed 2, with PET-MAD-S choosing the optimiser's steps. DFT ranked them without spin, apart from the few that had a search for lower states, and then tried 8 of the others again with spin. The lowest in this cell needn't be the real surface's form, nor one that it can reach.", "known_errors": "This kind's check against measurements passed for structures, and missed for energies and levels. In r²SCAN+rVV10, 25 bond lengths of adatoms on metals, Si and Ge were off by a mean 1.3% (0.03 Å), and the commonest site was right in all 30 layers, though for I on Ni(100) the lowest structure was a rebuilt one, and not the measured overlayer. It overbound H, O, Cl and I on metals by a mean 12% of the bond to the free atom (0.41 eV in 14 cases, against a mark of 8%), and by 28% in the four with a halogen. On those 14, rev-vdW-DF2 erred by 12% and RPBE by 5%. They take the lowest calculated coverage, which can be below the measured one. In r²SCAN+rVV10, eight changes of a work function, ionisation energy or electron affinity were off by a mean 38% (0.51 eV, against a mark of 25%), and 11 of 12 measured signs were right. The largest error was 87% (2.6 eV), for O on diamond, where the search found a rebuilt layer that the real surface needn't have. No binding energy was checked on a semiconductor. Against nine measured enthalpies of reactions among main-group gases, the bare electronic energies were off by a mean 2% (0.16 eV) in r²SCAN+rVV10, 8% in RPBE, 5% in rev-vdW-DF2 and 2% in HSE06. Against four of tungsten's fluorides, which also lack spin–orbit coupling, r²SCAN+rVV10 overbound by a mean 7% (0.9 eV). Removal energies haven't been checked against measurements, and aren't etch rates. They can jump by several eV between coverages, with how well the hole heals. Of about 1,600 whose remaining atoms another calculation also reached, a fifth were over 10% lower with the rest in its lowest known form. RPBE's removal energies can be far below the others'. In one test each on Si, TiN and HfO₂, relaxing the slabs in RPBE at its own volume raised them by 1, 5 and 19% (up to 0.65 eV), which closed under a fifth of that difference. A second search, twice as hard and from another seed, ended over 0.05 eV a cell above or below the first in 3 of 78 plain overlayers, and in 33 of 76 rebuilt layers. Those 33 differed by a median 3% of the mean reaction energy (0.04 eV), and four by over 10%. On the same structures and one k-point, VASP differed from our DFT code by a mean 0.7% in both 173 reaction energies (0.01 eV) and 100 removal energies (0.03 eV). Lower structures can still have been missed. A rebuilt layer's shift of levels depends on the structure that its search ended in, which all the methods share. In 76 such layers a second search moved it by a mean 22% (0.24 eV) in r²SCAN+rVV10, and by up to 2 eV, with a change of sign. It moved 78 plain overlayers' shifts by a mean 4%, and seven of those by 0.05 to 0.5 eV.", "lowest_structure_in_r²SCAN+rVV10": "Back bonds broken in the cell: 24. Added atoms that lie beneath a neighbour: 4. Atoms other than H, N, O, S and halogens that lie over 1.2 Å from the starting places that they best match: 8 C (up to 3.7 Å; 6 lifted by over 1.5 Å, and at most 3.0). With so many moved, another matching of the atoms could give far fewer broken and new bonds. New bonds among the surface's own atoms: 4 C–C.", "reaction_energies_eV (negative is downhill)": [{"reaction": "1/2 N₂(g) → N(surface)", "mean_from_the_starting_surface": {"r²SCAN+rVV10": -1.62, "RPBE": -1.15, "rev-vdW-DF2": -1.49, "HSE06": -1.43}, "methods_on_its_sign": "they agree", "mean_from_8_to_16_in_the_cell": {"r²SCAN+rVV10": -1.59, "RPBE": -1.14, "rev-vdW-DF2": -1.45, "HSE06": -1.4}}, {"reaction": "N(g) → N(surface)", "mean_from_the_starting_surface": {"r²SCAN+rVV10": -6.41, "RPBE": -6.21, "rev-vdW-DF2": -6.65, "HSE06": -6.33}, "methods_on_its_sign": "they agree"}, {"reaction": "NH₃(g) → N(surface) + 3/2 H₂(g)", "mean_from_the_starting_surface": {"r²SCAN+rVV10": -0.63, "RPBE": -0.34, "rev-vdW-DF2": -0.65, "HSE06": -0.31}, "methods_on_its_sign": "they agree"}], "taking_off_an_atom": {"about": "The energy to take one atom of the surface into the gas, alone or with ligands from within 5 Å. PET-MAD-S ranked up to 12 unlike atoms that have enough within that reach, mostly with only their own and the nearest others, and DFT relaxed what the easiest of those left behind. That had no further search, so each value is an upper bound on its reaction's energy in this cell. A lone atom was taken from a modified site. Bonds and moves are net changes, since a like atom can drop into the hole. Only these products were tried.", "from_this_surface": [{"leaves_as": "Si(g)", "its_unpaired_electrons_in_r²SCAN+rVV10": 2, "energy_eV": {"r²SCAN+rVV10": 12.36, "RPBE": 11.22, "rev-vdW-DF2": 11.96, "HSE06": 12.18}, "methods_on_the_sign": "they agree", "bonds_cut": {"Si–N": 3, "C–Si": 1}, "net_bonds_gained_by_the_rest": {"N–N": 1}, "atoms_tried": 5, "largest_move_of_the_rest_Å": 1.35}], "from_the_starting_surface": [{"leaves_as": "Si(g)", "its_unpaired_electrons_in_r²SCAN+rVV10": 2, "energy_eV": {"r²SCAN+rVV10": 7.31, "RPBE": 6.17, "rev-vdW-DF2": 6.78, "HSE06": 7.17}, "methods_on_the_sign": "they agree", "bonds_cut": {"C–Si": 3}, "net_bonds_gained_by_the_rest": {"C–C": 2, "C–Si": -2}, "atoms_tried": 3, "largest_move_of_the_rest_Å": 2.42, "with_the_rest_in_its_lowest_known_form": {"about": "Another calculation reached a lower structure of the remaining atoms, by taking SiS off the surface with added S (1 in the cell). Getting there from this one may take several hops, which weren't calculated.", "energy_eV": {"r²SCAN+rVV10": 7.08, "RPBE": 5.91, "rev-vdW-DF2": 6.54, "HSE06": 6.98}}}]}, "the_modified_layer": {"about": "All in r²SCAN+rVV10, as means over each group. For the surface's own atoms, two numbers are the values before and after the modification. Bonds are judged by distance. A back bond joins two of the starting surface's atoms, other than H and terminal groups, and counts as broken once it's 25% longer or another atom has gone into it. ICOHP (more negative for a stronger covalent bond, and not a bond energy) and the bond order ICOBI come from our DFT code's own, still provisional projection, and compare only between bonds of the same elements. Bader's charges are left out where their basins are in doubt. Löwdin's depend on the projection, and show only trends.", "added_atoms": [{"atoms": "8 N, bonded to 3 Si", "height_over_those_Å": 0.32, "Bader_charge_e": -2.37, "Löwdin_charge_e": -0.98, "N–Si": {"length_Å": 1.767, "range_Å": [1.73, 1.78], "ICOHP_eV": -7.9, "ICOBI": 0.8}}, {"atoms": "4 N, bonded to 1 C and 1 Si, with at least one of those over 0.6 Å above it", "height_over_those_Å": 0.41, "Bader_charge_e": -1.78, "Löwdin_charge_e": -0.48, "N–Si": {"length_Å": 1.703, "ICOHP_eV": -8.58, "ICOBI": 0.79}, "N–C": {"length_Å": 1.203, "ICOHP_eV": -24.11, "ICOBI": 2.0}}, {"atoms": "4 N, bonded to 1 C and 1 Si", "height_over_those_Å": 0.69, "Bader_charge_e": -1.71, "Löwdin_charge_e": -0.51, "N–Si": {"length_Å": 1.743, "ICOHP_eV": -8.12, "ICOBI": 0.77}, "N–C": {"length_Å": 1.223, "ICOHP_eV": -23.26, "ICOBI": 1.91}}], "lowest_and_highest_added_atom_over_the_starting_top_Å": [-0.33, 1.55], "mean_distance_to_the_nearest_like_added_atom_Å": {"N": 2.65}, "the_surface's_atoms": [{"atoms": "4 lifted C, bonded to 1 N of the added atoms", "rise_Å": 2.29, "Bader_charge_e": [-2.76, 0.69], "change_of_Löwdin_charge_e": 1.44, "back_bonds_an_atom": {"before": 3.0, "kept": 0.0, "broken": 3.0, "new": {"C": 1.0}}}, {"atoms": "2 C, bonded to 2 N of the added atoms", "rise_Å": 1.41, "Bader_charge_e": [-2.74, 1.8], "change_of_Löwdin_charge_e": 1.52, "back_bonds_an_atom": {"before": 3.0, "kept": 0.0, "broken": 3.0}}, {"atoms": "8 Si, bonded to 1 N of the added atoms", "rise_Å": -0.04, "Bader_charge_e": [2.9, 2.96], "change_of_Löwdin_charge_e": 0.08, "back_bonds_an_atom": {"before": 4.0, "kept": 3.0, "broken": 1.0}, "kept_back_bonds": {"to": "C", "length_Å": [1.889, 1.884], "ICOHP_eV": [-7.02, -7.21], "ICOBI": [0.795, 0.82]}}, {"atoms": "8 Si, bonded to 3 N of the added atoms", "rise_Å": 0.17, "Bader_charge_e": [2.75, 3.13], "change_of_Löwdin_charge_e": 0.26, "back_bonds_an_atom": {"before": 3.0, "kept": 1.0, "broken": 2.0}, "kept_back_bonds": {"to": "C", "length_Å": [1.847, 1.89], "ICOHP_eV": [-7.29, -6.92], "ICOBI": [0.863, 0.768]}}], "broken_back_bonds_in_the_cell": 24}, "levels_eV": {"about": "The edges are the highest filled and lowest empty levels on the mesh, from the vacuum over the top face. The whole slab's are often states of its untreated back, so the upper half's take only levels with a third or more of their weight above about the starting slab's middle, and can jump by 1 eV or more as a level crosses that share. They are a thin slab's, which may be surface states, and aren't the bulk's ionisation energy or electron affinity.", "edges": {"r²SCAN+rVV10": {"before": {"whole_slab": [-5.64, -4.63], "upper_half": [-5.64, -4.63]}, "after": {"whole_slab": [-6.61, -5.31], "upper_half": [-7.01, -3.98]}}, "HSE06": {"before": {"whole_slab": [-5.95, -4.39], "upper_half": [-5.95, -4.39]}, "after": {"whole_slab": [-7.07, -5.2], "upper_half": [-7.46, -3.85]}}}, "rise_of_the_vacuum_level_over_the_held_atoms'_potential": {"r²SCAN+rVV10": 0.83, "RPBE": 0.85, "rev-vdW-DF2": 0.79, "HSE06": 0.97}}, "other_structures": {"others_that_r²SCAN+rVV10_relaxed_to_within_0.01_to_0.2_eV_a_cell": 1}, "structure": {"about": "Relaxed in r²SCAN+rVV10, in Cartesian Å, and without its 64 deepest atoms.", "cell": [[10.652, 0.0, 0.0], [0.0, 10.068, 0.0], [0.0, 0.0, 29.0]], "added": ["N 0.46 0.13 12.84", "N 5.78 0.13 12.84", "N 3.14 2.95 12.74", "N 8.47 2.95 12.74", "N 8.08 7.40 12.60", "N 2.75 7.40 12.60", "N 9.80 5.66 12.57", "N 4.47 5.66 12.57", "N 5.28 3.22 11.08", "N 10.61 3.22 11.08", "N 5.44 8.18 11.07", "N 0.11 8.18 11.07", "N 9.04 0.68 11.04", "N 3.72 0.68 11.04", "N 6.86 5.67 10.96", "N 1.54 5.67 10.96"], "others": ["C 1.48 1.90 14.29", "C 6.80 1.90 14.29", "C 6.24 0.98 13.56", "C 0.91 0.98 13.56", "C 2.36 2.46 13.52", "C 7.68 2.46 13.52", "C 8.94 6.53 12.60", "C 3.61 6.53 12.60", "Si 5.27 9.93 11.24", "Si 10.60 9.93 11.24", "Si 9.03 2.45 11.21", "Si 3.71 2.45 11.21", "Si 7.03 7.40 11.20", "Si 1.71 7.40 11.20", "Si 10.61 4.99 11.19", "Si 5.28 4.99 11.19", "C 0.92 0.62 9.81", "C 6.25 0.62 9.81", "C 2.66 3.13 9.78", "C 7.98 3.13 9.78", "C 2.70 8.18 9.78", "C 8.02 8.18 9.78", "Si 6.22 2.52 9.76", "Si 0.89 2.52 9.76", "Si 2.70 0.01 9.75", "Si 8.02 0.01 9.75", "Si 4.46 7.53 9.72", "Si 9.79 7.53 9.72", "C 4.36 5.65 9.71", "C 9.68 5.65 9.71", "Si 2.59 5.02 9.71", "Si 7.92 5.02 9.71", "Si 0.01 10.06 8.21", "Si 5.34 10.06 8.21", "Si 3.55 2.50 8.20", "Si 8.87 2.50 8.20", "Si 1.79 7.55 8.19", "Si 7.12 7.55 8.19", "C 0.01 3.13 8.19", "C 5.33 3.13 8.19", "C 3.55 0.61 8.19", "C 8.88 0.61 8.19", "C 0.01 8.17 8.18", "C 5.34 8.17 8.18", "Si 10.63 5.02 8.17", "Si 5.30 5.02 8.17", "C 1.76 5.64 8.15", "C 7.08 5.64 8.15"]}, "run_times": ["r²SCAN+rVV10 relaxation of the starting surface in our DFT code, with other functionals' single points (112 atoms): 855 s on 16 vCPUs (Intel Xeon).", "r²SCAN+rVV10 relaxations of a gas in our DFT code, with other functionals' single points, 5 runs (1 to 4 atoms): 29 to 470 s each on 8 vCPUs (AMD EPYC, Intel Xeon).", "relaxations with the treatment undone, on the learned potential PET-MAD-S (1.6): 24 s on 16 vCPUs (Intel Xeon 6975P-C).", "r²SCAN+rVV10 relaxations of the surfaces that products leave behind, in our DFT code, with other functionals' single points, 2 runs (111 to 127 atoms): 4,092 to 9,000 s each on 16 vCPUs (AMD EPYC 9755, Intel Xeon).", "HSE06 single points in our DFT code, from r²SCAN+rVV10's states, 2 runs (112 to 128 atoms): 55 to 64 s each on one H100.", "basin hopping on the learned potentials PET-MAD-XS and PET-MAD-S (1.6), 4 runs (128 atoms): 3,164 to 3,983 s each on 16 vCPUs (AMD EPYC, Intel Xeon).", "random changes to structures, with no calculation: 12 s on 4 vCPUs (AMD EPYC).", "relaxations with a learned potential, and not DFT, 3 runs (128 atoms): 1 to 13 s each on one shared H100.", "r²SCAN+rVV10 relaxations of a coverage's candidates in our DFT code, with other functionals' single points, 2 runs (128 atoms): 1,256 to 1,271 s each on 16 vCPUs (AMD EPYC)."]}